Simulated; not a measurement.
{"formula": "CsRb2VO4", "space_group": "Pmn2_1", "property": "relaxed structure and formation energy", "method": {"name": "r²SCAN", "program": "dft", "known_error": "On oxides and halides in our tests, it missed measured formation enthalpies by 0.07 eV per atom and volumes by 1% on average. Its competing phases and elements may have used any of our builds. Put on one zero, their energies agreed within 0.13 meV per atom in nine of ten, but about one magnetic run in fifty ended in another state."}, "notes": ["A learned potential took the relaxation's first steps, and DFT finished it. No distortion of lower symmetry was looked for, except any that an order of spins or orbitals brings, so the crystal may be unstable against one.", "The hull is built from a list of measured and predicted phases of these elements, in the same method. Most of those were relaxed by a learned potential and then loosely by DFT, which in a few left the potential's cell as it was.", "In our tests the cohesive energies of 22 transition metals missed by 0.4 eV per atom on average, and a compound carries its elements' errors in proportion.", "A label such as O1 counts that element's sites, in the structure's order.", "The formation energy is relative to bcc Cs, bcc Rb, bcc V and O₂ molecules.", "Our list of phases has no other structure of this formula, so none was compared.", "In a chromate or an alkali metal's vanadate, the gap in r²SCAN can be too wide, as four were by 15 to 23% in our tests."], "values": {"formation_energy_eV_per_atom": -2.307, "energy_above_hull_meV_per_atom": 45, "cohesive_energy_eV_per_atom": 4.58, "band_gap_eV": 4.09, "gap_is_direct": true, "least_direct_gap_eV": 4.09, "density_g_per_cm3": 3.75, "volume_Å3_per_atom": 23.19, "magnetic_order": "none", "dimensions_of_bonding": 3, "is_polar": true, "nearest_neighbours_Å": {"V–O": 1.72, "Rb–O": 2.71, "Cs–O": 3.03}, "neighbours": {"Cs": "7 O (4 at 3.03 to 3.05 and 3 at 3.50 to 3.80 Å), 1 V at 3.68 Å and 2 Rb at 3.78 Å [2 more O at 4.30 Å]", "Rb": "5 O (4 at 2.71 to 2.80 and 1 at 3.55 Å) [1 more O at 4.15 Å]", "V": "4 O at 1.72 Å [VO₄ tetrahedron]", "O1": "1 V at 1.72 Å, 2 Rb at 2.76 Å and 2 Cs at 3.04 and 3.50 Å", "O2": "1 V at 1.72 Å, 4 Rb (2 at 2.79 and 2 at 3.55 Å) and 1 Cs at 3.03 Å", "O3": "1 V at 1.72 Å, 2 Rb at 2.71 and 2.80 Å and 2 Cs at 3.05 and 3.80 Å"}, "shortest_distances_of_other_pairs_Å": {"Rb–V": 3.71, "Rb–Rb": 3.85}, "lowest_mixture_of_other_formulas": [{"formula": "Rb3VO4", "space_group": "Pnma", "share_of_atoms": 0.667, "formation_energy_eV_per_atom": -2.35, "structure_is_from": "Alexandria"}, {"formula": "Cs3VO4", "space_group": "Pnma", "share_of_atoms": 0.333, "formation_energy_eV_per_atom": -2.356, "structure_is_by_analogy": true}], "energy_above_that_mixture_meV_per_atom": 45}, "structure": {"cell": {"a": 8.296, "b": 6.851, "c": 6.528}, "sites": [["Cs", "2a", 0, 0.0941, 0], ["Rb", "4b", 0.232, 0.3527, 0.4933], ["V", "2a", 0, 0.8154, 0.4827], ["O", "2a", 0, 0.0654, 0.4651], ["O", "2a", 0, 0.7153, 0.2403], ["O", "4b", 0.1699, 0.7383, 0.6094]], "relaxed_in": "r²SCAN", "before_relaxation": {"source": "a calculated one from the Alexandria database", "space_group": "Pmn2_1", "cell": {"a": 8.478, "b": 7.083, "c": 6.546}, "sites": [["Cs", "2a", 0, 0.1191, 0], ["Rb", "4b", 0.2374, 0.3365, 0.4881], ["V", "2a", 0, 0.813, 0.4729], ["O", "2a", 0, 0.0597, 0.4997], ["O", "2a", 0, 0.7565, 0.2124], ["O", "4b", 0.1702, 0.717, 0.585]]}}, "notes_on_the_results": {"notes": ["No moments survive from a start with parallel spins.", "The band gap is direct, at Γ."]}, "run_times": {"relaxation_and_ground_state": ["The learned potential PET-OMat, first guess at the structure, which DFT may not use (16 atoms): 6 s on 4 vCPUs (AMD EPYC).", "r²SCAN single point, 2 runs (16 atoms): 47 s (36 k-points, spin-polarised) and 53 s (96 k-points) on 4 vCPUs (Intel Xeon).", "r²SCAN relaxation (16 atoms, 36 k-points, 7 steps): 13 s on 16 vCPUs (Intel Xeon).", "r²SCAN single point with band energies (16 atoms, 36 k-points, bands at 66 k-points): 19 s on 16 vCPUs (Intel Xeon).", "r²SCAN single point with band energies (16 atoms, 36 k-points, bands at 15 k-points): 31 s on 4 vCPUs (Intel Xeon).", "Together these used 18 vCPU-minutes."]}}